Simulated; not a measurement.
{"material": "amorphous Sb₅₀S₅₀", "nominal_atomic_percent": {"S": 50.0, "Sb": 50.0}, "how_its_cells_were_made": "A learned potential (a NEP) cooled 6 melts of about 100 atoms (starting temperature 1200 K) at 0.7 K/ps, under 0.3 GPa, and another, PET-MAD, annealed them. VASP, in r²SCAN+rVV10 without spin, then relaxed each glass's atoms and volume at 0 K. The melts were cooled under a load, which was chosen to bring six trial glasses near their measured densities. So fast a quench leaves more disorder than a real glass has, and the composition may really crystallise or unmix.", "cell": "Number 1 of 6. One cell's values scatter about the glass's.", "atoms_in_the_cell": {"S": 50, "Sb": 50}, "structure": {"method": "A learned potential's quench, last relaxed in r²SCAN+rVV10 by our DFT code.", "cubic_cell_side_angstrom": 14.292, "positions_angstrom": {"S": [[10.1, 0.05, 3.3], [5.97, 2.83, 1.21], [4.95, 7.44, 10.23], [14.06, 8.77, 9.63], [1.71, 3.8, 6.48], [10.01, 7.04, 4.23], [13.26, 12.81, 5.3], [1.55, 7.51, 6.16], [4.27, 4.73, 3.96], [14.08, 12.82, 13.87], [2.76, 1.5, 3.88], [6.18, 14.05, 2.25], [0.73, 8.96, 1.78], [9.16, 1.69, 13.68], [12.92, 3.62, 8.93], [7.07, 13.51, 5.43], [5.01, 1.96, 6.71], [12.07, 6.43, 1.12], [1.21, 2.39, 10.96], [4.47, 11.34, 4.07], [1.9, 0.1, 7.96], [1.95, 5.83, 9.33], [2.03, 10.95, 7.51], [5.24, 4.21, 9.46], [12.51, 8.87, 6.23], [13.57, 1.88, 3.41], [7.67, 3.87, 4.49], [4.9, 8.95, 7.17], [8.51, 7.95, 0.59], [9.29, 4.59, 1.51], [8.34, 7.04, 10.14], [2.18, 7.94, 12.24], [11.29, 8.14, 12.23], [9.05, 13.75, 8.82], [3.19, 13.23, 0.41], [8.14, 10.51, 7.68], [4.23, 8.01, 1.35], [7.0, 11.73, 11.22], [5.21, 12.82, 8.22], [13.23, 5.47, 4.93], [12.07, 1.08, 11.8], [6.33, 5.21, 12.74], [0.11, 12.34, 10.47], [1.31, 5.6, 0.46], [7.06, 8.8, 4.5], [5.83, 10.85, 0.62], [4.07, 1.9, 12.75], [1.06, 1.99, 0.44], [10.85, 10.21, 3.34], [13.52, 5.26, 12.15]], "Sb": [[6.89, 7.73, 11.85], [13.53, 1.41, 9.84], [2.3, 8.3, 9.79], [11.72, 14.23, 1.42], [7.28, 8.35, 6.98], [10.85, 12.5, 5.92], [10.72, 12.38, 12.21], [12.19, 8.18, 3.82], [2.94, 2.05, 9.09], [9.99, 5.49, 7.39], [8.43, 2.28, 1.65], [10.52, 3.07, 8.79], [5.62, 13.22, 14.28], [9.58, 12.49, 0.52], [11.17, 12.52, 8.78], [2.93, 12.53, 9.21], [7.35, 1.89, 7.58], [13.91, 7.14, 13.82], [13.61, 6.81, 7.02], [7.26, 4.69, 6.81], [4.14, 5.38, 11.34], [5.55, 2.62, 3.89], [11.25, 10.18, 0.9], [7.64, 6.29, 2.28], [6.81, 11.98, 3.44], [5.31, 5.21, 0.75], [3.05, 5.79, 7.08], [1.9, 3.82, 4.01], [4.64, 8.94, 4.72], [2.07, 7.06, 2.28], [10.22, 6.48, 13.81], [11.36, 2.99, 13.21], [4.7, 13.76, 6.04], [3.34, 10.35, 1.09], [8.92, 10.2, 11.64], [10.88, 4.77, 4.74], [14.04, 10.89, 8.41], [2.89, 10.31, 12.5], [13.4, 11.86, 1.81], [1.07, 0.49, 2.35], [4.77, 0.51, 10.82], [9.74, 4.4, 11.25], [10.08, 9.8, 9.0], [10.47, 1.07, 5.56], [2.03, 0.51, 12.99], [11.87, 6.3, 10.64], [8.39, 13.75, 11.17], [0.03, 10.82, 12.43], [13.38, 0.94, 5.72], [6.78, 2.53, 10.38]]}}, "density": {"method": "The volume that VASP's r²SCAN+rVV10 gave after the learned potential's quench.", "known_error": "It was about 4% under the measured density in 32 chalcogenide glasses and films.", "g_per_cm3": 4.37}, "thermal_conductivity": {"method": "Calculated by the harmonic theory of Allen and Feldman, in r²SCAN+rVV10 without spin, by our plane-wave PAW DFT code. That relaxed the cell's atoms again at its volume, to 0.003 eV/Å, and found its force constants by perturbation theory, at 300 eV and Γ. They were interpolated to 4×4×4 wavevectors, with the long-ranged forces of the Born charges. A mode's diffusivity sums its couplings to the others by the heat flux, and we gave that sum's delta function a Gaussian's standard deviation of 0.44 meV, which is four spacings of the lower half of the modes. The modes have Bose–Einstein statistics, and the structure is frozen at every temperature. Anharmonicity, the long free paths of sound waves, any electrons' heat and a film's interfaces are left out.", "known_error": "It usually reads low, and it failed its check on changes. For about 35 chalcogenide glasses and films at room temperature, it gave a median of about 0.75 of the measured value, and 0.6 to 1.15 for eight in ten. Most bulk selenides read about 0.7, as did Ge₂Sb₂Te₅, the best-measured film, while one laboratory's films and two Te-rich glasses mostly read high. It followed the changes among bulk Ge–Ga–Se glasses, but among like tellurides it did worse than assuming none. Other temperatures are unchecked, and many such glasses soften or crystallise below 600 K.", "at_300_k_w_per_m_k": 0.186, "along_x_y_and_z_at_300_k_w_per_m_k": [0.171, 0.179, 0.207], "by_temperature_w_per_m_k": {"100 K": 0.153, "150 K": 0.17, "200 K": 0.178, "250 K": 0.183, "300 K": 0.186, "400 K": 0.189, "500 K": 0.19, "600 K": 0.191}}, "dielectric_response": {"method": "Perturbation theory in r²SCAN+rVV10 by our DFT code, on one shifted k-point, with the ions' part from the harmonic modes at Γ. One soft mode can dominate that part in a cell.", "known_error": "These weren't checked against measurements, and defect levels in a quenched cell's gap can inflate them. In 99 chalcogenide cells the electronic constant was a median 6% above that of a method in VASP, and the static one 9%. In this cell, the program warned that the k-points may be too few for this response.", "electronic_dielectric_constant": 9.62, "static_dielectric_constant": 20.3, "mean_born_charges_e": {"S": -2.2, "Sb": 2.2}}, "run_times": ["r²SCAN+rVV10 relaxation, perturbation theory with a field and Allen–Feldman sums in our DFT code (100 atoms): 697 s on 16 vCPUs (AMD EPYC)."]}